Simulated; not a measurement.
{"formula": "Ba2RuO2Se2", "space_group": "C2/m", "property": "band gap and magnetic moments under pressure", "method": {"name": "r²SCAN, from cells of slightly less and more volume with the shape and atoms relaxed, at 0 K", "program": "dft", "known_error": "In our tests of r²SCAN on nine mostly stiff crystals without moments, the gap's dE/d ln V was on average 1.0 eV from the measured one and its dE/dP 7 meV per GPa, though a soft crystal's error per GPa can be many times that, and those tests say nothing of a magnet's slopes."}, "notes": ["The remaining notes are on the crystal's structure and ground state.", "r²SCAN can choose the wrong magnetic order, or give one to a crystal that really has none."], "caution": "The crystal's structure or ground state is in some doubt; see the notes after the results.", "values": {"gap_slope_with_pressure_meV_per_GPa": 28.4, "gap_slope_with_log_volume_eV": -1.52, "least_direct_gap_slope_with_log_volume_eV": -1.58, "log_moment_slope_with_log_volume": 0.24, "hydrostatic_bulk_modulus_GPa": 53.3}, "structure": {"cell": {"a": 12.358, "b": 4.033, "c": 7.229, "beta": 120.27}, "sites": [["Ba", "4i", 0.19, 0, 0.727], ["Ru", "2a", 0, 0, 0], ["O", "4i", 0.1737, 0, 0.0769], ["Se", "4i", 0.46, 0, 0.7372]], "relaxed_in": "r²SCAN", "starting_structure": "a calculated one from the Alexandria database"}, "ground_state": {"method": "r²SCAN", "program": "dft", "energy_above_hull_meV_per_atom": 57, "band_gap_eV": 1.09, "magnetic_order": "antiferromagnetic"}, "notes_on_the_results": {"notes": ["With 2% less and more volume (steps of 0.02 in ln V), and the shape and atoms relaxed, in the same magnetic order, the pressure changes by +1.14 and −0.99 GPa, which is a bulk modulus of 53.3 GPa. Each 1% of volume changes a by 0.22%, b by 0.20% and c by 0.52%, and the angles too.", "The r²SCAN gap changes by +32 meV when squeezed and by −29 meV when stretched, so dE/d ln V is −1.52 eV and dE/dP is 28.4 meV per GPa.", "The least direct gap changes by +33 meV when squeezed and by −30 meV when stretched, so its dE/d ln V is −1.58 eV and its dE/dP is 29.6 meV per GPa.", "The integral of the spin density's size, which is 0.32 μB per atom, changes by −0.50% when squeezed and by +0.47% when stretched, so d ln m/d ln V is 0.24.", "The remaining notes are on the crystal's structure and ground state.", "Without a U, the gap in r²SCAN of a compound with moments on an open d shell can be several times too narrow.", "The ground state leaves out spin–orbit coupling, which is strong on Ru, and can change or remove the moments, and with them the order and any gap."]}, "run_times": {"this_property": ["r²SCAN relaxation in a fixed cell, 9 runs (14 atoms, 144 k-points, spin-polarised): from 29 s to 47 s (both of those: 3 steps) on 16 vCPUs (AMD EPYC), summing to 5.7 min.", "r²SCAN single point with band energies, 3 runs (14 atoms, 144 k-points, bands at 73 k-points, spin-polarised): 29 to 32 s each on 16 vCPUs (AMD EPYC), summing to 91 s.", "Together these used 1.9 vCPU-hours."]}}